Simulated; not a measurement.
{"formula": "LaMg2Cu2Sn2", "space_group": "R-3m", "property": "relaxed structure and formation energy", "method": {"name": "r²SCAN", "program": "dft", "known_error": "On alloys and other crystals with few anions or none in our tests, it missed measured formation enthalpies by 0.05 eV per atom and volumes by 1.5% on average. Its competing phases and elements may have used any of our builds. Put on one zero, their energies agreed within 0.13 meV per atom in nine of ten, but about one magnetic run in fifty ended in another state."}, "notes": ["A learned potential took the relaxation's first steps, and DFT finished it. No distortion of lower symmetry was looked for, except any that an order of spins or orbitals brings, so the crystal may be unstable against one.", "The values with spin–orbit coupling rest on a further run, with no atom moved. All the others leave it out.", "The hull is built from a list of measured and predicted phases of these elements, in the same method. Most of those were relaxed by a learned potential and then loosely by DFT, which in a few left the potential's cell as it was.", "In our tests the cohesive energies of 22 transition metals missed by 0.4 eV per atom on average, and a compound carries its elements' errors in proportion.", "The states at the Fermi level are averaged over about 0.1 eV.", "The formation energy is relative to double hcp La, hcp Mg, fcc Cu and grey Sn.", "Our list of phases has no other structure of this formula, so none was compared.", "r²SCAN puts grey tin, the reference for Sn, about 0.1 eV per atom too far below white tin, the metal (against the real difference in Mehl et al., arXiv:2010.07168). So a metal's formation energy can be about 0.1 eV too high for each Sn atom, as our fit to measured intermetallics also finds, with a wide scatter. That changes its energy above the hull only where elemental Sn is a competing phase."], "structure": {"cell": {"a": 4.526, "c": 26.024}, "sites": [["La", "3a", 0, 0, 0], ["Mg", "6c", 0, 0, 0.1349], ["Cu", "6c", 0, 0, 0.4174], ["Sn", "6c", 0, 0, 0.252]], "relaxed_in": "r²SCAN", "before_relaxation": {"source": "a calculated one from the Alexandria database", "space_group": "R-3m", "cell": {"a": 4.568, "c": 25.914}, "sites": [["La", "3a", 0, 0, 0], ["Mg", "6c", 0, 0, 0.1351], ["Cu", "6c", 0, 0, 0.4163], ["Sn", "6c", 0, 0, 0.2533]]}}, "values": {"formation_energy_eV_per_atom": -0.387, "energy_above_hull_meV_per_atom": 46, "cohesive_energy_eV_per_atom": 3.48, "band_gap_eV": 0.0, "states_at_fermi_level_per_eV_per_atom": 0.24, "unenhanced_sommerfeld_coefficient_mJ_per_K2_per_mol_of_atoms": 0.56, "density_g_per_cm3": 5.96, "volume_Å3_per_atom": 21.98, "magnetic_order": "none", "formation_energy_with_spin_orbit_eV_per_atom": -0.388, "band_gap_with_spin_orbit_eV": 0.0, "states_at_fermi_level_with_spin_orbit_per_eV_per_atom": 0.24, "dimensions_of_bonding": 3, "is_polar": false, "nearest_neighbours_Å": {"Cu–Sn": 2.61, "Mg–Cu": 2.93, "La–Sn": 3.36}, "neighbours": {"La": "6 Sn at 3.36 Å, 6 Cu at 3.41 Å and 2 Mg at 3.51 Å", "Mg": "3 Cu at 2.93 Å, 4 Sn (3 at 2.96 and 1 at 3.05 Å), 3 Mg at 3.09 Å and 1 La at 3.51 Å", "Cu": "3 Sn at 2.61 Å, 3 Mg at 2.93 Å and 3 La at 3.41 Å", "Sn": "3 Cu at 2.61 Å, 4 Mg (3 at 2.96 and 1 at 3.05 Å) and 3 La at 3.36 Å"}, "lowest_mixture_of_other_formulas": [{"formula": "La4Mg5Sn6", "space_group": "Cmc2_1", "share_of_atoms": 0.33, "formation_energy_eV_per_atom": -0.69, "structure_is_from": "Alexandria"}, {"formula": "LaCu2Sn2", "space_group": "P4/nmm", "share_of_atoms": 0.275, "formation_energy_eV_per_atom": -0.501, "structure_is_from": "the Materials Project"}, {"formula": "MgCu2", "space_group": "Fd-3m", "share_of_atoms": 0.264, "formation_energy_eV_per_atom": -0.126, "structure_is_from": "the Materials Project"}, {"formula": "Mg2Sn", "space_group": "Fm-3m", "share_of_atoms": 0.132, "formation_energy_eV_per_atom": -0.26, "structure_is_from": "the Materials Project"}], "energy_above_that_mixture_meV_per_atom": 46}, "notes_on_the_results": {"notes": ["No lower state came from starting with parallel or opposed spins."]}, "run_times": {"relaxation_and_ground_state": ["The learned potential PET-MAD, first guess at the structure, which DFT may not use (7 atoms): 12 s on 4 vCPUs (AMD EPYC).", "r²SCAN single point, 7 runs: from 11 s (7 atoms, 256 k-points, light settings) to 27 s (14 atoms, 128 k-points, spin-polarised, light settings) on 4 vCPUs (AMD EPYC), summing to 2.0 min.", "r²SCAN single point, 2 runs (14 atoms, 128 k-points, spin-polarised, light settings): 14 to 18 s each on 16 vCPUs (AMD EPYC).", "r²SCAN relaxation (7 atoms, 256 k-points, 6 steps): 26 s on 4 vCPUs (AMD EPYC).", "r²SCAN single point with band energies (7 atoms, 338 k-points, bands at 156 k-points): 21 s on 4 vCPUs (AMD EPYC).", "r²SCAN single point with density of states (7 atoms, 196 k-points, 1,568-point k-mesh for the density of states): 19 s on 4 vCPUs (AMD EPYC).", "r²SCAN+SOC single point with density of states (7 atoms, 196 k-points, 1,568-point k-mesh for the density of states): 25 s on 16 vCPUs (AMD EPYC).", "Together these used 29 vCPU-minutes."]}}